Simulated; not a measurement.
{"formula": "Ta2W3Mo", "space_group": "Cmmm", "property": "plasma frequency and Fermi velocity", "method": {"name": "r²SCAN", "program": "The DFT code and BoltzTraP2 26.3.1", "known_error": "In our tests on 28 metals, its plasma frequencies missed the measured ones by 13% in the median and were mostly too high, most of all in the magnets Fe and FeSn, at 1.7 and 2.6 times the measured."}, "notes": ["BoltzTraP2 interpolated the bands from 9255 irreducible k-points. The sums over the Fermi surface are at 300 K, without spin–orbit coupling. The plasma frequency is Drude's, unscreened. All electrons are taken to have one mean free path λ, which isn't calculated. Correlations that make electrons heavier are left out."], "structure": {"cell": {"a": 4.524, "b": 13.571, "c": 6.42}, "sites": [["Ta", "2a", 0, 0, 0], ["Ta", "2d", 0, 0, 0.5], ["Ta", "4i", 0, 0.3331, 0], ["W", "4l", 0, 0.5, 0.253], ["W", "8n", 0, 0.168, 0.2547], ["Mo", "4j", 0, 0.3334, 0.5]], "relaxed_in": "r²SCAN", "starting_structure": "a calculated one from the Alexandria database"}, "values": {"plasma_frequency_eV": 6.82, "rms_fermi_velocity_1e5_m_per_s": 8.47, "resistivity_times_mean_free_path_1e-16_ohm_m2": 9.62, "lowest_plasma_frequency_eV": 6.48, "highest_plasma_frequency_eV": 7.13, "resistivity_times_mean_free_path_along_best_axis_1e-16_ohm_m2": 8.79, "resistivity_times_mean_free_path_along_worst_axis_1e-16_ohm_m2": 10.6}, "ground_state": {"method": "r²SCAN", "program": "dft", "energy_above_hull_meV_per_atom": 40, "magnetic_order": "none"}, "notes_on_the_results": {"notes": ["The plasma frequency is 7.13 eV along c, 6.83 along a and 6.48 along b, with a root mean square of 6.82. On their own k-mesh, these sums have 0.41 states per eV and atom at the Fermi level.", "The resistivity times λ is 8.79 × 10⁻¹⁶ Ω m² along c, 9.63 along a and 10.6 along b, with a harmonic mean of 9.62."]}, "run_times": {"this_property": ["r²SCAN single point with band energies, 22 runs (12 atoms, 216 k-points): from 11 s (bands at 80 k-points) to 43 s (bands at 1,127 k-points) on 16 vCPUs (AMD EPYC), summing to 9.6 min.", "BoltzTraP2, band interpolation and Boltzmann transport, 4 runs (12 atoms): from 10 s (11 bands, 192 irreducible k-points) to 22 s (11 bands, 1,222 irreducible k-points) on 4 vCPUs (AMD EPYC), summing to 58 s.", "BoltzTraP2, band interpolation and Boltzmann transport, 2 runs (12 atoms, 11 bands): 47 s (3,381 irreducible k-points) and 5.1 min (9,255 irreducible k-points) on 32 vCPUs (Intel Xeon).", "Together these used 5.8 vCPU-hours."]}}